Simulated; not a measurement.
{"formula": "MgGa2SnO6", "space_group": "R3", "property": "piezoelectric response", "method": {"name": "r²SCAN, from the Berry phases and stresses of strained cells, the Born charges and the vibrations at Γ, at 0 K", "program": "dft", "known_error": "In our tests of r²SCAN on three crystals like wurtzite, d₃₃ was 2 to 20% from the measured one, and a soft crystal's coefficients, or those whose electrons' and atoms' parts largely cancel, can be much further off."}, "notes": ["The coefficients are the independent ones of one domain, in Voigt's notation, with x along a and y in the plane of a and b. e is for a held strain, and d for a free crystal. Both change sign in the inverted crystal.", "The values leave out spin–orbit coupling.", "The remaining notes are on the crystal's structure and ground state.", "The gap in r²SCAN is typically 20 to 30% too narrow, by our tests."], "caution": "Some of these results are doubtful; see the notes after them.", "values": {"largest_longitudinal_e_C_per_m2": 1.07, "largest_longitudinal_d_pC_per_N": 5.1, "largest_shear_d_pC_per_N": 9.3, "size_of_hydrostatic_d_pC_per_N": 3.8, "largest_longitudinal_g_mV_m_per_N": 44.3, "largest_thickness_coupling_k2_percent": 3.2, "largest_shear_thickness_coupling_k2_percent": 5.7, "largest_clamped_film_e31f_C_per_m2": 0.58, "largest_harvesting_figure_GPa": 3.2, "e_C_per_m2": {"e11": -0.17, "e14": 0.08, "e15": 0.6, "e22": 0.21, "e31": 0.56, "e33": 0.97}, "d_pC_per_N": {"d11": -1.0, "d14": 1.4, "d15": 8.3, "d22": 1.9, "d31": 0.5, "d33": 2.8}, "elastic_constants_GPa": {"C11": 346, "C12": 155, "C13": 110, "C33": 308, "C44": 79.7, "C14": 17.7, "C15": -1.1}}, "structure": {"cell": {"a": 5.12, "c": 13.753}, "sites": [["Mg", "3a", 0, 0, 0], ["Ga", "3a", 0, 0, 0.2129], ["Ga", "3a", 0, 0, 0.7105], ["Sn", "3a", 0, 0, 0.5014], ["O", "9b", 0.0378, 0.3553, 0.7733], ["O", "9b", 0.0427, 0.6855, 0.2727]], "relaxed_in": "r²SCAN", "starting_structure": "a calculated one from the Alexandria database"}, "ground_state": {"method": "r²SCAN", "program": "dft", "energy_above_hull_meV_per_atom": 59, "magnetic_order": "none"}, "notes_on_the_results": {"notes": ["The longitudinal e is largest in size along (x, y, z) = (0.15, 0.64, 0.76), at +1.07 C/m². Of that, +0.08 comes from the electrons with the atoms held, and +0.99 from the atoms' shifts.", "A plate's most nearly longitudinal thickness vibration has a coupling k² of up to 3.2%, with the plate's normal along (x, y, z) = (0.09, 0.70, 0.71). Along it, the static permittivity with the cell held is 13.3, and the stiffness against stretching is 282 GPa. A shear thickness vibration's k² is up to 5.7%, with the normal along (x, y, z) = (0.66, 0.75, 0.00). Its motion is along (x, y, z) = (−0.41, 0.31, 0.86), with an e of 0.65 C/m² in size and a stiffness at zero field of 71.0 GPa. The static permittivity along that normal is 11.2.", "In a film that its substrate holds in the plane, the transverse coefficient e₃₁,f, which is the charge on its faces for a stretch in the plane, is up to 0.58 C/m² in size, with the film's normal along (x, y, z) = (0.13, 0.98, 0.13). With that normal, e₃₁,f is −0.58 C/m² for a stretch along (x, y, z) = (0.95, −0.16, 0.27), against −0.25 for one across that. Of the −0.58, −0.08 comes from the electrons with the atoms held, and −0.50 from the atoms' shifts, to which the vibration at 244 cm⁻¹ (51% Ga, 29% Sn and 17% O, by kinetic energy) gives −0.46. The harvesting figure e₃₁,f²/ε is up to 3.2 GPa, with the normal along (x, y, z) = (0.13, 0.98, 0.11), where the film's relative permittivity is 11.8.", "In size, the largest longitudinal d is 5.1 pC/N, along (x, y, z) = (0.13, 0.81, 0.57). The largest voltage coefficient g of a plate with electrodes on its faces, which is d over the free crystal's permittivity, both along its normal, is 44.3 mV m/N, along (x, y, z) = (0.14, 0.85, 0.50). The largest shear coefficient of any cut is 9.3 pC/N in size, with the field along (x, y, z) = (0.63, 0.77, 0.00), and the shear in a plane that contains the field. The hydrostatic coefficient, which is the polarisation that an equal pressure on all sides gives, is 3.8 pC/N in size. For a field along the polar axis, in whichever sense gives the larger result, the least of the three principal strain coefficients is 0.5 pC/N. That is no further from zero than its error of 0.8 pC/N, so its sign isn't settled."]}, "run_times": {"this_property": ["r²SCAN DFPT Γ-point phonons, permittivity and Born charges with their ground state (10 atoms, 98 k-points, further k-points of its own for the field's response): 18 s on 16 vCPUs (Intel Xeon).", "r²SCAN single point with Berry-phase polarisation, 5 runs (10 atoms, 5×5×5 k-mesh): 9 to 22 s each on 4 vCPUs (Intel Xeon), summing to 90 s.", "Together these used 11 vCPU-minutes."]}}